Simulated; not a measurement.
{"formula": "MgPtTeO6", "space_group": "P-31c", "property": "elastic stiffness", "method": {"name": "r²SCAN, from the stresses under strains of about 1% with the atoms relaxed, at 0 K", "program": "dft", "known_error": "In our tests of r²SCAN on semiconductors and insulators without moments, the bulk modulus was typically 6% from the measured one (167 crystals), and the shear modulus 4%, mostly too high (57)."}, "notes": ["The constants are the independent ones, in Voigt's notation, with x along a and y in the plane of a and b.", "The first three moduli are a polycrystal's, as Hill's means of Reuss's and Voigt's bounds, and they give the sound speeds and the Debye temperature. The hydrostatic bulk modulus is a single crystal's, in the limit of zero pressure. The minimum conductivity is Cahill's estimate of what vibrations alone would carry in the same solid fully disordered, at high temperature, and isn't the crystal's.", "An elastically stable crystal can still have unstable vibrations.", "The values leave out spin–orbit coupling.", "The remaining notes are on the crystal's structure and ground state.", "In our tests on compounds of Rh, Ir, Pd, Pt or Au with oxygen or a halogen, the gap in r²SCAN was typically 30 to 50% narrower than HSE06's, which may itself be too wide."], "structure": {"cell": {"a": 5.127, "c": 8.96}, "sites": [["Mg", "2b", 0, 0, 0], ["Pt", "2c", "1/3", "2/3", 0.25], ["Te", "2d", "2/3", "1/3", 0.25], ["O", "12i", 0.0099, 0.354, 0.6326]], "relaxed_in": "r²SCAN", "starting_structure": "a calculated one from the Alexandria database"}, "values": {"bulk_modulus_GPa": 134, "shear_modulus_GPa": 74.4, "young_modulus_GPa": 188, "poisson_ratio": 0.27, "elastically_stable": true, "elastic_constants_GPa": {"C11": 316, "C12": 120, "C13": 73.7, "C33": 147, "C44": 62.1, "C15": -15.9}, "density_g_per_cm3": 7.21, "hydrostatic_bulk_modulus_GPa": 122, "bulk_modulus_bounds_GPa": [122, 146], "shear_modulus_bounds_GPa": [70.1, 78.6], "universal_anisotropy_index": 0.79, "bulk_over_shear_modulus": 1.81, "young_moduli_along_x_y_z_GPa": [247, 247, 123], "linear_compressibilities_along_x_y_z_per_TPa": [1.38, 1.38, 5.41], "longitudinal_sound_speed_km_per_s": 5.69, "transverse_sound_speed_km_per_s": 3.21, "mean_sound_speed_km_per_s": 3.57, "debye_temperature_K": 473, "minimum_lattice_thermal_conductivity_W_per_m_K": 1.3}, "ground_state": {"method": "r²SCAN", "program": "dft", "energy_above_hull_meV_per_atom": 0, "magnetic_order": "none"}, "run_times": {"this_property": ["r²SCAN relaxation in a fixed cell for the elastic constants, 5 runs (18 atoms, 144 k-points): from 9 s (1 step) to 24 s (5 steps) on 16 vCPUs (AMD EPYC), summing to 93 s."]}}